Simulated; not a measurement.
{"formula": "Na3Mo(PO4)2", "space_group": "P-3m1", "property": "effective masses", "method": {"name": "r²SCAN+U without spin–orbit coupling or phonons, as the bare bands' conductivity masses, averaged over each edge's carriers at 300 K", "program": "Our DFT code and BoltzTraP2 26.3.1", "known_error": "We have no test on magnets, whose masses depend strongly on the functional and the U."}, "notes": ["A carrier's mass is the harmonic mean over directions.", "The distance to the next band is the least at one k-point, among the states within 0.1 eV of the edge.", "The masses are averaged over magnetic domains.", "The moments are held in their order, which a real crystal may have lost at 300 K. Another order, even of nearly the same energy, can halve or double a heavy mass.", "Values are capped at 50 mₑ. A heavier mass is only rough, and the interpolation's noise can make it far too light.", "These masses can depend strongly on the U, and with the same U two codes differed by a quarter in one of our tests. Real carriers in such a crystal may hop as small polarons, which are left out.", "The remaining notes are on the crystal's structure and ground state.", "In r²SCAN+U, our DFT code puts Mo₂O₃, of which our lists have no measured sample, 0.2 eV per Mo below a mixture of Mo and MoO₂, with the metal at its fitted energy. VASP, whose U acts on other orbitals, puts it 0.1 eV above. So the energy of a reaction in which trivalent Mo changes its valence is unsure by a few tenths of an eV per Mo, which can bear on the energy above the hull.", "The gap in r²SCAN+U may be too narrow, but a U on Mo or W can also open a gap in a crystal that is really a metal.", "r²SCAN+U can choose the wrong magnetic order, or give one to a crystal that really has none."], "caution": "The crystal's structure or ground state is in some doubt; see the notes after the results.", "structure": {"cell": {"a": 5.357, "c": 6.764}, "sites": [["Na", "1a", 0, 0, 0], ["Na", "2d", "1/3", "2/3", 0.3138], ["Mo", "1b", 0, 0, 0.5], ["P", "2d", "1/3", "2/3", 0.7766], ["O", "2d", "1/3", "2/3", 0.9966], ["O", "6i", 0.1779, 0.8221, 0.6917]], "relaxed_in": "r²SCAN+U (U = 2.7 eV on Mo)", "starting_structure": "a calculated one from the Alexandria database"}, "values": {"electron_mass_mₑ": 2.9, "electron_masses_by_direction_mₑ": {"in the ab plane": 2.0, "along c": "over 50"}, "electron_density_of_states_mass_mₑ": 6.0, "effective_density_of_conduction_states_at_300_K_per_cm3": 3.7e+20, "distance_to_the_next_conduction_band_of_its_spin_eV": 0.1, "hole_mass_mₑ": 2.9, "hole_masses_by_direction_mₑ": {"in the ab plane": 1.9, "along c": "over 50"}, "hole_density_of_states_mass_mₑ": 7.8, "effective_density_of_valence_states_at_300_K_per_cm3": 5.5e+20, "distance_to_the_next_valence_band_of_its_spin_eV": 0.18}, "ground_state": {"method": "r²SCAN+U", "program": "our DFT code", "energy_above_hull_meV_per_atom": 24, "magnetic_order": "antiferromagnetic"}, "notes_on_the_results": {"notes": ["Electrons: 1.96 mₑ in the ab plane and 57 along c, with a harmonic mean of 2.89. Their density-of-states mass, with all bands and valleys, is 6.04 mₑ. At the edge's own wavevector, the next band of its spin lies 0.15 eV higher. Among the states within 0.1 eV of the edge, that vertical distance falls to about 0.10 eV.", "Holes: 1.91 mₑ in the ab plane and 230 along c, with a harmonic mean of 2.86. Their density-of-states mass, with all bands and valleys, is 7.83 mₑ. At the edge's own wavevector, the next band of its spin lies 0.36 eV lower. Among the states within 0.1 eV of the edge, that vertical distance falls to about 0.18 eV.", "The magnetic cell is twice as large as the crystal's primitive cell. That folds the bands, so the next band can be the same one, brought from another wavevector.", "The remaining notes are on the crystal's structure and ground state.", "A non-collinear magnetic order, of which none was calculated, is likely to be lower."]}, "run_times": {"this_property": ["Our DFT code, r²SCAN+U single point with band energies, 5 runs (28 atoms, 144 k-points, spin-polarised): from 37 s (bands at 50 k-points) to 1.7 min (bands at 320 k-points) on 16 vCPUs, summing to 6.5 min.", "BoltzTraP2, band interpolation and Boltzmann transport (28 atoms, 16 bands, 556 irreducible k-points): 8 s on 4 vCPUs (AMD EPYC).", "Together these used 1.7 vCPU-hours."]}}